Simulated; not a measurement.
{"formula": "La6Co2Au", "space_group": "Immm", "property": "plasma frequency and Fermi velocity", "method": {"name": "r²SCAN", "program": "The DFT code and BoltzTraP2 26.3.1", "known_error": "In our tests on 28 metals, its plasma frequencies missed the measured ones by 13% in the median and were mostly too high, most of all in the magnets Fe and FeSn, at 1.7 and 2.6 times the measured."}, "notes": ["BoltzTraP2 interpolated the bands from 3736 irreducible k-points. The sums over the Fermi surface are at 300 K, without spin–orbit coupling. The plasma frequency is Drude's, unscreened. All electrons are taken to have one mean free path λ, which isn't calculated. Correlations that make electrons heavier are left out.", "The remaining notes are on the crystal's structure and ground state.", "r²SCAN puts the magnetic metals Cr, Fe and Co too low in energy beside many of their compounds, so one that has been made can seem unstable, most of all where that element is among its competing phases."], "structure": {"cell": {"a": 9.322, "b": 10.334, "c": 10.459}, "sites": [["La", "8l", 0, 0.2924, 0.2046], ["La", "8m", 0.1976, 0, 0.1651], ["La", "8n", 0.311, 0.3286, 0], ["Co", "4g", 0, 0.1585, 0], ["Co", "4i", 0, 0, 0.361], ["Au", "2b", 0, 0.5, 0.5], ["Au", "2d", 0.5, 0, 0.5]], "relaxed_in": "r²SCAN", "starting_structure": "a calculated one from the Alexandria database"}, "values": {"plasma_frequency_eV": 1.9, "rms_fermi_velocity_1e5_m_per_s": 2.12, "resistivity_times_mean_free_path_1e-16_ohm_m2": 31.9, "lowest_plasma_frequency_eV": 1.87, "highest_plasma_frequency_eV": 1.93, "resistivity_times_mean_free_path_along_best_axis_1e-16_ohm_m2": 30.8, "resistivity_times_mean_free_path_along_worst_axis_1e-16_ohm_m2": 33.9}, "ground_state": {"method": "r²SCAN", "program": "dft", "energy_above_hull_meV_per_atom": 49, "magnetic_order": "none"}, "notes_on_the_results": {"notes": ["The plasma frequency is 1.93 eV along a, 1.91 along c and 1.87 along b, with a root mean square of 1.90. On their own k-mesh, these sums have 0.86 states per eV and atom at the Fermi level.", "The resistivity times λ is 30.8 × 10⁻¹⁶ Ω m² along a, 31.2 along c and 33.9 along b, with a harmonic mean of 31.9."]}, "run_times": {"this_property": ["r²SCAN single point with band energies, 16 runs (18 atoms, 96 k-points): from 24 s (bands at 38 k-points) to 2.6 min (bands at 747 k-points) on 16 vCPUs, summing to 26 min.", "BoltzTraP2, band interpolation and Boltzmann transport, 5 runs (18 atoms, 12 bands): from 3 s (38 irreducible k-points) to 13 s (1,245 irreducible k-points) on 4 vCPUs, summing to 26 s.", "BoltzTraP2, band interpolation and Boltzmann transport (18 atoms, 12 bands, 3,736 irreducible k-points): 53 s on 32 vCPUs (Intel Xeon).", "Together these used 7.4 vCPU-hours."]}}